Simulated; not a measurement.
{"formula": "Li2CeSc2Se6", "space_group": "C2/m", "property": "refractive index and optical absorption", "method": {"name": "r²SCAN by independent particles, moved to HSE06's gap, without excitons, local fields, phonons or spin–orbit coupling", "program": "dft", "known_error": "In our tests on 54 crystals with direct gaps over 1.2 eV, it missed the refractive index measured below the gap by 3% on average, while Abbe numbers were about a quarter too high, and absorption near the edge was often only half the measured."}, "notes": ["r²SCAN misplaces the f levels of Ce, so the transitions from or to them are unreliable.", "The onsets share the error of HSE06's gap. In our three tests on gaps that end in an empty f level, HSE06 without spin–orbit coupling lay 0 to 1.1 eV above the measured optical gap.", "Coordinates of k are in the reciprocal axes of the conventional cell.", "The remaining notes are on the crystal's structure and ground state.", "r²SCAN leaves the 4f electron of trivalent Ce at the Fermi level, which can make an insulator a metal. A partly filled 4f shell has several states in r²SCAN, and a calculation can end in one that is up to 0.1 eV per atom above the lowest."], "caution": "Some of these results are doubtful; see the notes after them.", "values": {"refractive_index_at_long_wavelengths": 2.65, "electronic_permittivity": 7.0, "refractive_index_at_589_nm": 3.1, "refractive_index_at_589_nm_by_polarisation": {"perpendicular to the ab plane": 2.75, "along a": 3.24, "along b": 3.27}, "birefringence_at_long_wavelengths": 0.271, "birefringence_at_589_nm": 0.514, "abbe_number": null, "onset_of_direct_absorption_at_1_per_μm_eV": 2.17, "onset_above_band_gap_eV": 0.32, "onset_of_direct_absorption_at_10_per_μm_eV": 2.49, "direct_absorption_at_589_nm_per_μm": 0.21, "efficiency_of_an_ideal_solar_cell_0.5_μm_thick_by_direct_absorption_percent": 16.2}, "structure": {"cell": {"a": 6.831, "b": 11.916, "c": 6.818, "beta": 109.6}, "sites": [["Li", "4g", 0, 0.1672, 0], ["Ce", "2c", 0, 0, 0.5], ["Sc", "4h", 0, 0.3338, 0.5], ["Se", "4i", 0.2636, 0, 0.2578], ["Se", "8j", 0.2497, 0.3253, 0.2589]], "relaxed_in": "r²SCAN", "starting_structure": "a calculated one from the Alexandria database"}, "ground_state": {"method": "r²SCAN", "program": "dft", "energy_above_hull_meV_per_atom": 54, "magnetic_order": "none"}, "notes_on_the_results": {"notes": ["Every transition is moved up by 0.99 eV, which makes the least direct gap 1.98 eV, as in HSE06. The band gap in HSE06 is 1.85 eV, and without phonons nothing is absorbed between the two.", "The transition across r²SCAN's least direct gap, at a point near k = (0, 0.42, 0), is forbidden or nearly so: its Kane energy 2|p|²/m is under 0.01 eV. The first transition at that point whose mean Kane energy is 1 eV or more lies 2.12 eV higher.", "The polarisations' onsets lie close together: their spread, from where one reaches 1 per μm to where all do, is 0.03 eV.", "Up to 9 eV, the mean ε₂, smoothed by 0.1 eV, has peaks of 5.6 at 2.7 eV, 10 at 4.0 eV, 8.8 at 5.9 eV and 7.3 at 8.1 eV.", "Light of 589 nm lies above the direct gap, so the index there is the real part of a complex one, which we haven't tested and which can change fast with the wavelength. The mean index rises by 0.6810 from 656 to 486 nm, for an Abbe number of 3.1, which doesn't count, since the crystal absorbs at or near those wavelengths.", "Sunlight (AM1.5G) offers 18.2 mA/cm² above the band gap of 1.85 eV, of which a film 500 nm thick on a mirror, with no reflection at its front, absorbs 11.5 by direct transitions. With only the radiative loss of a perfect absorber with that gap, a film's efficiency would be 16.2%.", "Spin–orbit coupling, which is left out, narrows the band gap by 0.09 eV, and may move the onsets by as much.", "The remaining notes are on the crystal's structure and ground state.", "At its size, the gap in r²SCAN is typically 20 to 40% too narrow, by our tests, and can be under half the real one.", "Its Ce comes out tetravalent, with no moment, which is doubtful in a compound without N, O, F or Cl: in our tests Ce was trivalent in all 30 such compounds that had a gap and a measured structure, though most of their formulas ask for that. So the real crystal, if it exists, may have moments on Ce, and then a narrower gap or none, whatever the method's usual error."]}, "run_times": {"this_property": ["HSE06 single point with band energies (11 atoms, 4×4×4 k-mesh, bands at 2 k-points): 2.1 min on 16 vCPUs (Intel Xeon).", "r²SCAN single point with independent-particle optics (11 atoms, 5×5×5 k-mesh, 139 bands, k·p interpolation between the k-points): 83 s on 4 vCPUs (Intel Xeon).", "r²SCAN single point with independent-particle optics (11 atoms, 5×5×5 k-mesh, 1 k-point for the optics, 39 empty bands): 54 s on 4 vCPUs (Intel Xeon).", "Together these used 44 vCPU-minutes."]}}